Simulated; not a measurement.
{"formula": "NiBiSb", "space_group": "Pmn2_1", "property": "plasma frequency and Fermi velocity", "method": {"name": "r²SCAN", "program": "The DFT code and BoltzTraP2 26.3.1", "known_error": "In our tests on 28 metals, its plasma frequencies missed the measured ones by 13% in the median and were mostly too high, most of all in the magnets Fe and FeSn, at 1.7 and 2.6 times the measured."}, "notes": ["BoltzTraP2 interpolated the bands from 648 irreducible k-points. The sums over the Fermi surface are at 300 K, without spin–orbit coupling. The plasma frequency is Drude's, unscreened. All electrons are taken to have one mean free path λ, which isn't calculated. Correlations that make electrons heavier are left out."], "values": {"plasma_frequency_eV": 5.06, "rms_fermi_velocity_1e5_m_per_s": 6.9, "resistivity_times_mean_free_path_1e-16_ohm_m2": 14.1, "lowest_plasma_frequency_eV": 4.6, "highest_plasma_frequency_eV": 5.57, "resistivity_times_mean_free_path_along_best_axis_1e-16_ohm_m2": 11.8, "resistivity_times_mean_free_path_along_worst_axis_1e-16_ohm_m2": 16.7}, "structure": {"cell": {"a": 3.916, "b": 5.333, "c": 6.468}, "sites": [["Ni", "2a", 0, 0.2305, 0], ["Bi", "2a", 0, 0.4711, 0.3592], ["Sb", "2a", 0, 0.0281, 0.6454]], "relaxed_in": "r²SCAN", "starting_structure": "a calculated one from the Alexandria database"}, "ground_state": {"method": "r²SCAN", "program": "dft", "energy_above_hull_meV_per_atom": 83, "magnetic_order": "none"}, "notes_on_the_results": {"notes": ["The plasma frequency is 5.57 eV along a, 4.94 along b and 4.60 along c, with a root mean square of 5.06. On their own k-mesh, these sums have 0.46 states per eV and atom at the Fermi level.", "The resistivity times λ is 11.8 × 10⁻¹⁶ Ω m² along a, 14.7 along b and 16.7 along c, with a harmonic mean of 14.1."]}, "run_times": {"this_property": ["r²SCAN single point with band energies (6 atoms, 300 k-points, bands at 105 k-points): 34 s on 4 vCPUs (Intel Xeon).", "r²SCAN single point with band energies, 4 runs (6 atoms, 300 k-points): from 10 s to 19 s (both of those: bands at 320 k-points) on 16 vCPUs, summing to 59 s.", "BoltzTraP2, band interpolation and Boltzmann transport, 3 runs (6 atoms, 6 bands): from 8 s (105 irreducible k-points) to 9 s (648 irreducible k-points) on 4 vCPUs (AMD EPYC), summing to 25 s.", "Together these used 20 vCPU-minutes."]}}